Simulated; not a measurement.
{"formula": "FeNb3(PO4)6", "space_group": "R3", "property": "band gap and magnetic moments under pressure", "method": {"name": "r²SCAN+U (U = 2.5 eV on Fe), from cells of slightly less and more volume with the shape and atoms relaxed, at 0 K", "program": "dft", "known_error": "In our tests of r²SCAN on nine mostly stiff crystals without moments, the gap's dE/d ln V was on average 1.0 eV from the measured one and its dE/dP 7 meV per GPa, though a soft crystal's error per GPa can be many times that, and those tests say nothing of a magnet's slopes."}, "notes": ["The remaining notes are on the crystal's structure and ground state.", "In our tests on oxides, the gap in r²SCAN with a U missed measured ones by 0.5 eV on average, and was about as often too wide as too narrow.", "r²SCAN+U can choose the wrong magnetic order, or give one to a crystal that really has none."], "caution": "Some of these results are doubtful; see the notes after them.", "structure": {"cell": {"a": 8.647, "c": 22.244}, "sites": [["Fe", "3a", 0, 0, 0.0007], ["Nb", "3a", 0, 0, 0.2182], ["Nb", "3a", 0, 0, 0.5], ["Nb", "3a", 0, 0, 0.7164], ["P", "9b", 0.003, 0.2796, 0.1066], ["P", "9b", 0.0045, 0.7178, 0.6092], ["O", "9b", 0.0122, 0.8233, 0.5524], ["O", "9b", 0.0465, 0.2087, 0.7639], ["O", "9b", 0.0523, 0.2092, 0.0532], ["O", "9b", 0.0179, 0.824, 0.2671], ["O", "9b", 0.1519, 0.474, 0.1183], ["O", "9b", 0.1615, 0.4722, 0.8311], ["O", "9b", 0.1743, 0.7093, 0.3298], ["O", "9b", 0.1753, 0.7171, 0.6167]], "relaxed_in": "r²SCAN+U (U = 2.5 eV on Fe)", "starting_structure": "a calculated one from the Materials Project"}, "values": {"gap_slope_with_pressure_meV_per_GPa": null, "gap_slope_with_log_volume_eV": null, "least_direct_gap_slope_with_log_volume_eV": null, "log_moment_slope_with_log_volume": 0.01, "hydrostatic_bulk_modulus_GPa": 66.2}, "ground_state": {"method": "r²SCAN+U", "program": "dft", "energy_above_hull_meV_per_atom": 0, "band_gap_eV": 3.28, "magnetic_order": "ferromagnetic", "kind_of_order_is_decided_in_this_method": false}, "notes_on_the_results": {"notes": ["With 2% less and more volume (steps of 0.02 in ln V), and the shape and atoms relaxed, in the same magnetic order, the pressure changes by +1.18 and −1.47 GPa, which is a bulk modulus of 66.2 GPa. Each 1% of volume changes a by 0.14% and c by 0.72%.", "The r²SCAN+U gap changes by +24 meV when squeezed and by −94 meV when stretched. Those make no single slope. The squeezed side alone gives a dE/d ln V of −1.21 eV and the stretched side −4.68, and neither counts as a result.", "The least direct gap changes by +54 meV when squeezed and by −96 meV when stretched. Those make no single slope. The squeezed side alone gives a dE/d ln V of −2.71 eV and the stretched side −4.80, and neither counts as a result.", "The integral of the spin density's size, which is 0.15 μB per atom, changes by −0.02% when squeezed and by +0.03% when stretched, so d ln m/d ln V is 0.01. The net moment doesn't change.", "The remaining notes are on the crystal's structure and ground state.", "The magnetic order is undecided, since the lowest states are too close to rank with confidence. The spins lie 8.6 Å or more apart and hardly couple, so they would be paramagnetic at all but the lowest temperatures."]}, "run_times": {"this_property": ["r²SCAN+U relaxation in a fixed cell, 7 runs (34 atoms, 98 k-points, spin-polarised): from 72 s (4 steps) to 2.4 min (7 steps) on 16 vCPUs (AMD EPYC), summing to 12 min.", "r²SCAN+U single point with band energies, 3 runs (34 atoms, 98 k-points, bands at 35 k-points, spin-polarised): 55 to 57 s each on 16 vCPUs (AMD EPYC), summing to 2.8 min.", "Together these used 4.1 vCPU-hours."]}}